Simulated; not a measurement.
{"formula": "BaNb2O6", "space_group": "Pbam", "property": "point defect", "of": {"defect": "C on O's site", "site": ["O", "4h", 0.1955, 0.5397, 0.5]}, "method": {"name": "HSE06 supercell at one k-point, with the atoms held where r²SCAN left them after a search in PBEsol, and corrected for its size", "program": "VASP 6.6.1, with our DFT code for the band gap and the permittivities, and pydefect 0.10.1 for the correction", "known_error": "Only two deep acceptors' levels were checked, which were 0.06 and 0.13 eV deeper than measured."}, "notes": ["In such a compound of Nb, HSE06's gap may be too wide as well as too narrow, and the levels' depths err with it.", "The remaining notes are on the crystal's structure and ground state.", "A measured crystal that otherwise matches it is reported with a distortion to a lower symmetry, which the calculated one lacks.", "In a wide-gap oxide of Ti, V, Nb, Ta, Mo or W, the gap in r²SCAN is typically 0 to 15% below the measured edge of absorption, by our tests."], "caution": "Some of these results are doubtful; see the notes after them.", "structure": {"cell": {"a": 6.13, "b": 10.47, "c": 3.897}, "sites": [["Ba", "2a", 0, 0, 0], ["Nb", "4h", 0.0447, 0.3483, 0.5], ["O", "4g", 0.0925, 0.3483, 0], ["O", "4h", 0.1136, 0.8048, 0.5], ["O", "4h", 0.1955, 0.5397, 0.5]], "relaxed_in": "r²SCAN", "starting_structure": "a measured one from the Crystallography Open Database"}, "values": {"host_band_gap_eV": 4.08, "stable_charges": [4, 2, -2], "further_charges_may_be_stable": true, "transition_levels": [{"charges": "+4/+2", "above_valence_band_eV": 2.62, "below_conduction_band_eV": 1.46}, {"charges": "+2/-2", "above_valence_band_eV": 2.98, "below_conduction_band_eV": 1.1}]}, "ground_state": {"method": "r²SCAN", "program": "our DFT code", "energy_above_hull_meV_per_atom": 0, "magnetic_order": "none"}, "notes_on_the_results": {"notes": ["Charges from +4 to −2 were calculated, in a supercell of 72 atoms whose images lie 9.9 Å apart. There, at one mean-value k-point, away from Γ, VASP relaxed 22 defect structures with PBEsol, and then, with r²SCAN, the best at each charge that the defect held. A relaxation stops, often at its first step in the second functional, once it is predicted to gain under 4 meV more in the first or 8 meV in the second, and that gain is counted. One that runs out of steps may have up to 50 meV left. The size correction (after Kumagai and Oba) uses a static permittivity of 17 to over 200 by axis. Of three sites it is on the one that is lowest at a charge of −2, by 0.15 and 0.20 eV in PBEsol. Its other charges were started only there, and on another site its levels may differ.", "VASP then ran HSE06 on seven of the defect's structures and on the perfect cell, with the atoms held. Those are the states that were stable in r²SCAN or might become so, and the hybrid hasn't tested any other charge. The valence-band top is the perfect cell's highest level, moved by r²SCAN's step from its k-point to the true top, and the gap of 4.1 eV is HSE06's by our DFT code.", "As the Fermi level rises through the gap, the defect's charge goes from +4 to +2, then −2. (+4/+2) lies 2.62 eV above the valence-band top and 1.46 eV below the conduction-band bottom. It takes more than one electron at once (negative U), and there the charge +3 lies 0.28 eV higher. (+2/−2) lies 2.98 eV above the valence-band top and 1.10 eV below the conduction-band bottom. It takes more than one electron at once (negative U), and there the charge +1 lies 0.43 eV higher, 0 lies 0.50 eV higher and −1 lies 0.92 eV higher.", "Counting from the valence-band top, the study from r²SCAN's energies, in the same gap, has (+4/+2) at 2.51 eV; (+2/−2) at 2.90 eV.", "At a charge of −2, it has 2 Nb at 1.90 to 1.99 Å and 2 Ba at 2.78 Å, where O had 2 Nb at 1.88 to 2.21 Å and 2 Ba at 2.73 Å. At a charge of +2, it has 1 O at 1.27 Å and 1 Nb at 2.27 Å, where O had 2 Nb at 1.88 to 2.21 Å and 2 Ba at 2.73 Å, and lies 1.2 Å off the site, and one O atom has moved 0.8 Å towards the defect's site. At a charge of +4, it has 2 O at 1.28 to 1.33 Å, where O had 2 Nb at 1.88 to 2.21 Å and 2 Ba at 2.73 Å, and lies 1.3 Å off the site, and one O atom has moved 1.0 Å towards the defect's site.", "At a charge of +3, HSE06 leaves a force of 0.8 eV/Å, net of any in the perfect cell, on an atom of a localised state that misses being stable by 0.28 eV, so that state might gain up to some tenths of an eV by relaxing.", "No charge more positive than +4 was calculated, though it may reach one, so a level may be missing. Only the nearest neighbours are listed, so longer bonds may be left out.", "The remaining notes are on the crystal's structure and ground state.", "The crystal's relaxation began in space group P2_1/c with 18 atoms in the primitive cell, and ended within 0.03 Å of the higher symmetry of space group Pbam."]}, "run_times": {"this_property": ["Our DFT code, r²SCAN single point (18 atoms, 36 k-points): 12 s on 4 vCPUs (AMD EPYC).", "Our DFT code, r²SCAN single point (18 atoms, 150 k-points): 9 s on 16 vCPUs (AMD EPYC).", "Our DFT code, HSE06 single point with band energies (18 atoms, 30 k-points, bands at 3 k-points): 81 s on 16 vCPUs (Intel Xeon).", "Our DFT code, r²SCAN single point with band energies (18 atoms, 84 k-points, bands at 4 k-points): 15 s on 4 vCPUs (AMD EPYC).", "Our DFT code, r²SCAN DFPT Γ-point phonons, permittivity and Born charges with their ground state (18 atoms, 36 k-points, 36-point k-mesh for the density and further k-points of its own for the field's response): 37 s on 16 vCPUs (AMD EPYC).", "Our DFT code, r²SCAN DFPT Γ-point phonons with their ground state (18 atoms, 150 k-points): 2.1 min on 16 vCPUs (Intel Xeon).", "pydefect, finite-size charge corrections, 30 runs: 2 to 3 s each on 4 vCPUs, summing to 87 s.", "Its runs, timed or not, include those on the perfect crystal, and the semilocal search for the defect's structures."]}}